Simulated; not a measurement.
{"formula": "BeP2N4", "space_group": "R-3", "property": "large polarons", "method": {"name": "r²SCAN, by Fröhlich's model and Feynman's solution of it, from the band masses, the Born charges and the vibrations at Γ", "program": "dft", "known_error": "In our tests on six simple semiconductors and halides, the electrons' coupling lay within 20% of the value that follows from measurements in five (listed by Devreese, arXiv:cond-mat/0004497) and was half of it in CuCl (whose measured phonon we took from memory), and holes, edges of d or f bands and compounds of Pb, Bi or Po weren't tested."}, "notes": ["Masses are in electron masses, at the polar phonons' energy from each band edge, and α is the Fröhlich coupling. The model leaves out short-range forces, which can trap a carrier whatever its α.", "Here k is in the reciprocal vectors of the cell that is given.", "The remaining notes are on the crystal's structure and ground state.", "The gap in r²SCAN is typically 20 to 30% too narrow, by our tests."], "values": {"electron_frohlich_coupling": 1.27, "electron_polaron_binding_meV": 169, "electron_polaron_mass_m_e": 1.5, "hole_frohlich_coupling": 1.28, "hole_polaron_binding_meV": 171, "hole_polaron_mass_m_e": 1.7, "mean_longitudinal_polar_phonon_meV": 131}, "structure": {"cell": {"a": 12.703, "c": 8.348}, "sites": [["Be", "18f", 0.018, 0.2116, 0.2498], ["P", "18f", 0.0133, 0.2094, 0.9172], ["P", "18f", 0.0184, 0.2127, 0.5828], ["N", "18f", 0.0009, 0.6631, 0.7507], ["N", "18f", 0.0803, 0.2042, 0.7515], ["N", "18f", 0.0893, 0.2114, 0.0748], ["N", "18f", 0.0943, 0.2125, 0.4253]], "relaxed_in": "r²SCAN", "starting_structure": "a calculated one from the Materials Project"}, "ground_state": {"method": "r²SCAN", "program": "dft", "energy_above_hull_meV_per_atom": 0, "magnetic_order": "none"}, "notes_on_the_results": {"notes": ["ε∞ is 4.21 and ε₀ is 8.25, and 1/ε∞ − 1/ε₀, as a mean over directions, is 0.116. The longitudinal polar modes that screen most lie between 83 and 154 meV.", "Electrons, at Γ: the conductivity mass is 1.2, and α uses ⟨√m⟩² = 1.1. Summed over the polar modes, α is 1.27, and with a mean phonon of 131 meV the length √(ħ/2mω) is 5.1 Å. That is only a few atomic spacings, so the model's values are rough. The polaron is bound by 169 meV, and its mass is 1.5. With the band's anisotropy, the coupling adds to the polaron's mass, to first order, as α = 1.56 would in a round band. By direction and band, the masses run from about 0.47 to 2.4 or more, so one mass stands for them only roughly.", "Holes, at a point near k = (0, 0, 0.58): the conductivity mass is 1.3, and α uses ⟨√m⟩² = 1.1. Summed over the polar modes, α is 1.28, and with a mean phonon of 131 meV the length √(ħ/2mω) is 5.0 Å. That is only a few atomic spacings, so the model's values are rough. The polaron is bound by 171 meV, and its mass is 1.7.", "Each band within 0.12 eV of an edge is calculated out to 0.4 Å⁻¹ from it, and interpolated smoothly between the calculated directions. The conductivity mass is from the carriers' mean squared speed in those bands, by Boltzmann's weights. Their kT is set to two fifths of the phonons' energy, so that a parabolic band's current would be carried at that energy.", "For the coupling and the range of masses, a band is taken as a parabola in each direction, which understates α and the polaron's mass where it flattens further out. Where it doesn't reach the phonons' energy, the parabola is fitted where it comes nearest to that, and is rough. In the coupling, a split-off band counts by its Boltzmann factor at 300 K, or is left out if it's over 0.04 eV away and flat in some direction. A polaron's mass is the conductivity mass times the factor that Feynman's whole solution gives for the ellipsoid that best fits its band."]}, "run_times": {"this_property": ["r²SCAN DFPT Γ-point phonons, permittivity and Born charges with their ground state (42 atoms, 3×3×3 k-mesh, further k-points of its own for the field's response): 44 s on 16 vCPUs (AMD EPYC).", "r²SCAN single point with band energies, 2 runs (42 atoms, 3×3×3 k-mesh): 17 s (bands at 77 k-points) and 29 s (bands at 134 k-points) on 16 vCPUs (AMD EPYC).", "r²SCAN single point with band energies (42 atoms, 3×3×3 k-mesh, bands at 1 k-point): 9 s on 4 vCPUs (AMD EPYC).", "Together these used 25 vCPU-minutes."]}}